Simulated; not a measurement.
{"formula": "BaRu4P12", "space_group": "Im-3", "property": "band gap", "method": {"name": "HSE06, without phonons or spin–orbit coupling", "program": "dft", "known_error": "In our tests HSE06 closed several narrow gaps, of up to 0.3 eV, and an optical one of 0.75 eV. A zero can also be false where the real crystal has a lower symmetry."}, "structure": {"cell": {"a": 8.126}, "sites": [["Ba", "2a", 0, 0, 0], ["Ru", "8c", 0.25, 0.25, 0.25], ["P", "24g", 0, 0.1446, 0.3609]], "relaxed_in": "r²SCAN", "starting_structure": "a guess, made by putting other elements into another crystal's structure, and relaxing or resizing it with learned potentials"}, "values": {"band_gap_eV": 0.0}, "ground_state": {"method": "r²SCAN", "program": "dft", "energy_above_hull_meV_per_atom": 32, "band_gap_eV": 0.0, "magnetic_order": "none"}, "run_times": {"this_property": ["HSE06 single point with band energies (17 atoms, 4×4×4 k-mesh, bands at 2 k-points): 24 s on 16 vCPUs (AMD EPYC)."]}}